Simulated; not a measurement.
{"formula": "Cu2RuO5", "space_group": "C2/m", "property": "relaxed structure and formation energy", "method": {"name": "r²SCAN+U (U = 3 eV on Cu)", "program": "dft", "known_error": "On oxides, oxysalts and halides of mono- and divalent Cu in our tests, each left out of the fit of its elements' energies, it missed measured formation enthalpies by 0.02 eV per atom on average. Its competing phases and elements may have used one too. Put on one zero, their energies agreed within 0.13 meV per atom in nine of ten, but about one magnetic run in fifty ended in another state."}, "notes": ["The hull is built from a list of measured and predicted phases of these elements, in the same method. Most of those were relaxed by a learned potential and then loosely by DFT, which in a few left the potential's cell as it was.", "The energies of the metals with a U, and of O₂, F₂ and Cl₂, each have a shift that is fitted to measured formation enthalpies.", "A label such as Cu1 counts that element's sites, in the structure's order.", "The formation energy is relative to Cu's fitted energy, hcp Ru and O₂'s fitted energy.", "Our list of phases has no other structure of this formula, so none was compared.", "Its gap is called direct or indirect in the zone of the magnetic cell, which is twice as large as the crystal's primitive cell and folds its bands.", "The calculation leaves out spin–orbit coupling, which is strong on Ru, and can change or remove the moments, and with them the order and any gap.", "r²SCAN+U can choose the wrong magnetic order, or give one to a crystal that really has none.", "Where Cu is beyond divalent, the gap and the moments can be false: r²SCAN with a U gave both to LaCuO₃, whose films are paramagnetic metals (Wang et al., arXiv:2504.07369, 2025)."], "caution": "Some of these results are doubtful; see the notes after them.", "structure": {"cell": {"a": 9.565, "b": 6.36, "c": 8.159, "beta": 121.28}, "sites": [["Cu", "4e", 0.25, 0.25, 0], ["Cu", "4i", 0.0532, 0, 0.1981], ["Ru", "4i", 0.3957, 0, 0.6829], ["O", "4i", 0.1545, 0, 0.0343], ["O", "4i", 0.2606, 0, 0.4338], ["O", "4i", 0.3082, 0, 0.8239], ["O", "8j", 0.0324, 0.2792, 0.7547]], "relaxed_in": "r²SCAN+U (U = 3 eV on Cu)", "before_relaxation": {"source": "a calculated one from the Open Quantum Materials Database", "space_group": "C2/m", "cell": {"a": 9.419, "b": 6.295, "c": 7.915, "beta": 119.68}, "sites": [["Cu", "4e", 0.25, 0.25, 0], ["Cu", "4i", 0.0548, 0, 0.2028], ["Ru", "4i", 0.3967, 0, 0.6766], ["O", "4i", 0.154, 0, 0.033], ["O", "4i", 0.2677, 0, 0.4204], ["O", "4i", 0.305, 0, 0.8256], ["O", "8j", 0.0342, 0.2746, 0.7489]]}}, "values": {"formation_energy_eV_per_atom": -0.814, "energy_above_hull_meV_per_atom": 90, "band_gap_eV": 0.55, "gap_is_direct": false, "least_direct_gap_eV": 0.57, "density_g_per_cm3": 4.82, "volume_Å3_per_atom": 13.26, "magnetic_order": "antiferromagnetic", "kind_of_order_is_decided_in_this_method": true, "net_moment_μB_per_formula_unit": 0.0, "dimensions_of_bonding": 3, "is_polar": false, "nearest_neighbours_Å": {"Ru–O": 1.74, "Cu–O": 1.91}, "neighbours": {"Cu1": "6 O (2 at 1.93, 2 at 2.01 and 2 at 2.39 Å) [CuO₆ octahedron, uneven bonds, angles 79 to 101°]", "Cu2": "5 O at 1.91 to 2.07 Å [CuO₅ trigonal bipyramid]", "Ru": "4 O (1 at 1.74, 1 at 1.75 and 2 at 1.80 Å) [RuO₄ tetrahedron, angles 103 to 117°]", "O1": "4 Cu (1 at 1.91, 2 at 1.93 and 1 at 2.02 Å)", "O2": "1 Ru at 1.75 Å and 1 Cu at 1.92 Å (Ru–O–Cu 157°)", "O3": "1 Ru at 1.74 Å and 2 Cu at 2.39 Å", "O4": "1 Ru at 1.80 Å and 2 Cu at 2.01 and 2.07 Å"}, "shortest_distances_of_other_pairs_Å": {"Cu–Cu": 2.84, "Cu–Ru": 3.29}, "lowest_mixture_of_other_formulas": [{"formula": "CuO", "space_group": "C2/c", "share_of_atoms": 0.5, "formation_energy_eV_per_atom": -0.813, "structure_is_from": "the Materials Project"}, {"formula": "Ru2O5", "space_group": "C2/c", "share_of_atoms": 0.438, "formation_energy_eV_per_atom": -1.136, "structure_is_from": "Alexandria"}, {"formula": "O2", "share_of_atoms": 0.062}], "energy_above_that_mixture_meV_per_atom": 90}, "notes_on_the_results": {"notes": ["DFT reaches this structure both by itself and after a learned potential has taken the relaxation's first steps. No distortion of lower symmetry was looked for, except any that an order of spins or orbitals brings, so the crystal may be unstable against one.", "Occupations of the d shells' natural orbitals, out of 1 for each spin, with U = 3 eV on Cu: Cu1, majority 1.00, 0.99 × 2, 0.98, 0.97 and minority 0.99 × 3, 0.97, 0.38; Cu2, majority 1.00, 0.99 × 3, 0.97 and minority 0.99 × 4, 0.37.", "The electrons with a U may settle in several states, and this is the lowest that a search found in this cell.", "The crystal has moments on Ru, which has no U, and in our tests on such compounds the gap in r²SCAN+U was typically a third of HSE06's."]}, "run_times": {"relaxation_and_ground_state": ["The learned potential PET-MAD, first guess at the structure, which DFT may not use (16 atoms): 29 s on 4 vCPUs (Intel Xeon).", "r²SCAN+U single point, 8 runs (16 atoms): from 18 s to 26 s (both of those: 48 k-points, spin-polarised) on 4 vCPUs (AMD EPYC), summing to 2.9 min.", "r²SCAN+U single point, 94 runs (spin-polarised): from 9 s (32 atoms, 18 k-points, light settings) to 51 s (32 atoms, 72 k-points, light settings) on 16 vCPUs, summing to 36 min.", "r²SCAN+U search for the lowest filling of the orbitals, 6 runs (spin-polarised, light settings): from 31 s (32 atoms, 9 k-points) to 2.5 min (16 atoms, 16 k-points) on 4 vCPUs (AMD EPYC), summing to 8.7 min.", "r²SCAN+U relaxation, 15 runs (spin-polarised): from 13 s (16 atoms, 84 k-points, 2 steps) to 2.1 min (16 atoms, 189 k-points, 11 steps) on 16 vCPUs (AMD EPYC), summing to 11 min.", "r²SCAN+U single point with band energies, 3 runs (32 atoms, 96 k-points, spin-polarised): from 31 s (bands at 10 k-points) to 73 s (bands at 105 k-points) on 16 vCPUs (AMD EPYC), summing to 2.4 min.", "Together these used 14 vCPU-hours."]}}